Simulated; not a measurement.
{"formula": "NaAgCaF4", "space_group": "Imma", "property": "spin–orbit splittings at the band edges", "method": {"name": "r²SCAN with spin–orbit coupling", "program": "dft", "known_error": "In our tests on 11 semiconductors with no atom heavier than tellurium, r²SCAN's split-off energies were typically 5% under the measured ones (in Carrier and Wei, arXiv:cond-mat/0403409), while its gaps are usually too narrow, and its spin splittings have had only one test against measurement (Sakano et al., arXiv:1205.3005)."}, "notes": ["The bands, and so the gap, were made self-consistent with spin–orbit coupling, with no atom moved.", "The crystal has an inversion, which with time reversal keeps every level twofold, so no band's spins are split.", "The remaining notes are on the crystal's structure and ground state.", "r²SCAN puts Cu's and Ag's filled d levels too high, so such a compound's gap is typically 1 to 2 eV too narrow, and can close."], "values": {"r²SCAN_gap_without_the_coupling_eV": 2.97, "r²SCAN_gap_with_the_coupling_eV": 2.85, "valence_top_at": "Γ", "conduction_bottom_at": "Γ", "valence_spin_splitting_meV": 0, "valence_spin_splitting_coefficient_α_eV_Å": 0, "conduction_spin_splitting_meV": 0, "conduction_spin_splitting_coefficient_α_eV_Å": 0}, "structure": {"cell": {"a": 6.472, "b": 7.109, "c": 9.644}, "sites": [["Na", "4c", 0.25, 0.25, 0.25], ["Ag", "4e", 0, 0.25, 0.6561], ["Ca", "4a", 0, 0, 0], ["F", "8h", 0, 0.0309, 0.2293], ["F", "8i", 0.2189, 0.25, 0.0065]], "relaxed_in": "r²SCAN", "starting_structure": "a calculated one from the Alexandria database"}, "ground_state": {"method": "r²SCAN", "program": "dft", "energy_above_hull_meV_per_atom": 87, "magnetic_order": "none"}, "notes_on_the_results": {"notes": ["Without the coupling, neither edge is a threefold level that lies clear of the other bands, so no split-off energy is given."]}, "run_times": {"this_property": ["r²SCAN+SOC single point with band energies (14 atoms, 48 k-points, with a search for the band edges over many further k-points): 8 s on 16 vCPUs (AMD EPYC)."]}}